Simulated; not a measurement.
{"material": "amorphous Zn₅₄Ge₃₀Sn₁₆ oxide", "nominal_atomic_percent": {"Ge": 12.2, "O": 59.35, "Sn": 6.5, "Zn": 21.95}, "how_its_cells_were_made": "The learned potential PET-MAD-S 1.6 cooled 6 melts of about 100 atoms (starting temperature 2800 to 3700 K) at 62 to 81 K/ps, with its pressure corrected to DFT's, to 45% of their starting temperature, and then to 300 K in a few ps. VASP, in r²SCAN+rVV10 without spin, then relaxed each glass's atoms and volume at 0 K. Springs kept the hot anions from pairing. So fast a quench leaves more disorder than a real glass has, and the composition may really crystallise or unmix.", "cells": 6, "density": {"method": "The volume that VASP's r²SCAN+rVV10 gave after the learned potential's quench.", "known_error": "It was 4% from the measured density (root mean square) in 45 oxide glasses and dense films.", "g_per_cm3": 5.41}, "thermal_conductivity": {"method": "Calculated by the harmonic theory of Allen and Feldman, in r²SCAN+rVV10 without spin, by our plane-wave PAW DFT code. That relaxed each cell's atoms again at its volume, to 0.003 eV/Å, and found its force constants by perturbation theory, at 500 eV and Γ. They were interpolated to 4×4×4 wavevectors, with the long-ranged forces of the Born charges. A mode's diffusivity sums its couplings to the others by the heat flux, and we gave that sum's delta function a Gaussian's standard deviation of 0.99 to 1 meV, which is four spacings of the lower half of the modes. The modes have Bose–Einstein statistics, and the structure is frozen at every temperature. Anharmonicity, the long free paths of sound waves, any electrons' heat and a film's interfaces are left out.", "known_error": "It usually reads low, and it failed its check on films. For about 55 bulk oxide glasses at room temperature, it gave a median 0.8 of the measured value, and 0.65 to 1.1 for eight in ten. About a quarter of those were measured as diffusivities, which we multiplied by our own heat capacities. For 19 oxide and nitride films the median was 0.8 too, but that range was 0.5 to 1.6, and it predicted the changes between one laboratory's films no better than assuming none. In–Zn and In–Ga–Zn oxides read 0.45 to 0.75, and no oxide of Hf or Zr could be checked. Other temperatures are nearly unchecked, and the cold values can be much lower still, as Si₃N₄'s was at 100 K.", "numerical_tests": "In tests on three to fourteen oxide cells each, other k-points, a higher cutoff or HSE06 moved the value at 300 K by under 2%. Twice the atoms moved Al₂O₃'s by 2%, and SiO₂'s by −1 ± 8%. VASP's force constants, with our own sum, agreed within 3% in two cells.", "cautions": ["Some of these results are doubtful; see the notes after them."], "at_300_k_w_per_m_k": 0.73, "its_standard_error_over_the_cells": 0.02, "by_cell_at_300_k_w_per_m_k": {"1": 0.789, "2": 0.706, "3": 0.776, "4": 0.76, "5": 0.707, "6": 0.642}, "thermal_diffusivity_at_300_k_mm2_per_s": 0.289, "by_temperature_w_per_m_k": {"100 K": 0.432, "150 K": 0.556, "200 K": 0.637, "250 K": 0.692, "300 K": 0.73, "400 K": 0.777, "500 K": 0.804, "600 K": 0.819}, "notes_on_the_results": {"cautions": ["In cell 2, some interpolated modes away from Γ are imaginary, and are left out."]}}, "minimum_thermal_conductivity": {"method": "Cahill and Pohl's formula, for comparison, with the speeds of sound from Voigt's averages of VASP's r²SCAN+rVV10 elastic constants. For those a learned potential proposed how the ions follow a strain.", "known_error": "For about 75 oxides and nitrides, the value at 300 K was a median 1.0 times the measured one, and 0.7 to 1.6 for eight in ten. Such cells' Young's moduli average about a fifth under the measured ones, so the speeds are probably a tenth low.", "longitudinal_and_transverse_speeds_km_per_s": [4.96, 2.58], "at_300_k_w_per_m_k": 0.94, "at_high_temperature_w_per_m_k": 1.1}, "thermodynamics": {"method": "Our harmonic sums over the same r²SCAN+rVV10 modes of our DFT code, at constant volume.", "known_error": "They weren't checked against measurements. They leave out anharmonicity, expansion, the glass transition and the configurational entropy.", "heat_capacity_j_per_g_k": {"100 K": 0.21, "150 K": 0.303, "200 K": 0.374, "250 K": 0.427, "300 K": 0.467, "400 K": 0.519, "500 K": 0.549, "600 K": 0.568}, "vibrational_entropy_at_300_k_j_per_k_and_mole_of_atoms": 21.0, "zero_point_energy_mev_per_atom": 67.5}, "vibrations": {"method": "Our sums over the same harmonic r²SCAN+rVV10 modes and Allen–Feldman diffusivities of our DFT code, with the cells pooled. A participation ratio is 1 where all atoms share a mode's energy equally.", "known_error": "They weren't checked against measurements. In four cells of various glasses, VASP's wavenumbers agreed within about 5 cm⁻¹ (root mean square). So small a cell describes the lowest band poorly, and overstates a localised mode's participation ratio.", "columns": ["per cent of the modes", "their mean diffusivity in mm²/s", "per cent of the conductivity at 300 K", "their mean participation ratio at Γ", "per cent of the infrared intensity at Γ, by the Born charges of every cell"], "by_wavenumber_per_cm": {"0 to 50": [1.8, 0.83, 6.9, 0.21, 0.2], "50 to 100": [8.9, 0.445, 17.8, 0.3, 0.8], "100 to 150": [11.6, 0.389, 20.0, 0.34, 1.9], "150 to 200": [9.6, 0.352, 14.6, 0.4, 3.5], "200 to 250": [8.9, 0.302, 11.1, 0.41, 5.3], "250 to 300": [7.7, 0.231, 7.1, 0.39, 5.3], "300 to 350": [6.7, 0.188, 4.8, 0.35, 6.6], "350 to 400": [5.4, 0.167, 3.2, 0.25, 8.0], "400 to 450": [4.7, 0.168, 2.6, 0.2, 9.4], "450 to 500": [5.2, 0.177, 2.8, 0.2, 10.9], "500 to 550": [5.6, 0.191, 3.0, 0.21, 10.4], "550 to 600": [4.9, 0.177, 2.2, 0.18, 7.9], "600 to 650": [3.6, 0.13, 1.1, 0.12, 4.4], "650 to 700": [3.1, 0.111, 0.7, 0.11, 6.2], "700 to 750": [3.8, 0.115, 0.8, 0.12, 7.5], "750 to 800": [4.1, 0.119, 0.8, 0.11, 6.2], "800 to 850": [3.1, 0.09, 0.4, 0.08, 3.7], "850 to 900": [1.0, 0.047, 0.1, 0.03, 1.2], "900 to 950": [0.3, 0.03, 0.0, 0.02, 0.4]}}, "dielectric_response": {"method": "Perturbation theory in r²SCAN+rVV10 by our DFT code, on a shifted 2×2×2 mesh, with the ions' part from the harmonic modes at Γ. One soft mode can dominate that part in a cell, so these are medians over every cell.", "known_error": "These weren't themselves checked against measurements. In 356 oxide cells both constants were a median 2% above those of a method in VASP, whose static constant erred by about 25% against measured oxides. That one was 1.6 to 1.8 times too high for five of nine films with much La or Zr, and only 0.4 to 0.6 of the four highest measured constants, those of Nb₂O₅, SrTa₂O₆, LaLuO₃ and a bismuth borate.", "electronic_dielectric_constant": 3.77, "static_dielectric_constant": 12.0, "mean_born_charges_e": {"Ge": 3.48, "O": -1.94, "Sn": 3.93, "Zn": 2.18}}, "run_times": ["r²SCAN+rVV10 relaxation, perturbation theory with a field and Allen–Feldman sums in our DFT code, 6 runs (98 to 101 atoms): 577 to 788 s each on 16 vCPUs (AMD EPYC)."]}